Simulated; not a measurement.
{"formula": "SrGeV2O8", "space_group": "C2/c", "property": "large polarons", "method": {"name": "r²SCAN, by Fröhlich's model and Feynman's solution of it, from the band masses, the Born charges and the vibrations at Γ", "program": "dft", "known_error": "In our tests on six simple semiconductors and halides, the electrons' coupling lay within 20% of the value that follows from measurements in five (listed by Devreese, arXiv:cond-mat/0004497) and was half of it in CuCl (whose measured phonon we took from memory), and holes, edges of d or f bands and compounds of Pb, Bi or Po weren't tested."}, "notes": ["Masses are in electron masses, at the polar phonons' energy from each band edge, and α is the Fröhlich coupling. The model leaves out short-range forces, which can trap a carrier whatever its α.", "Here k is in the reciprocal vectors of the cell that is given.", "The remaining notes are on the crystal's structure and ground state.", "In our tests on thirteen oxides of pentavalent V, the gap in r²SCAN was from 13% narrower than the measured one to 30% wider, and more often wider."], "structure": {"cell": {"a": 16.304, "b": 5.492, "c": 8.427, "beta": 119.12}, "sites": [["Sr", "4e", 0, 0.669, 0.25], ["Ge", "4c", 0.25, 0.25, 0], ["V", "8f", 0.1469, 0.2305, 0.2655], ["O", "8f", 0.0405, 0.28, 0.0954], ["O", "8f", 0.1444, 0.0536, 0.8613], ["O", "8f", 0.1686, 0.4755, 0.414], ["O", "8f", 0.2274, 0.225, 0.1954]], "relaxed_in": "r²SCAN", "starting_structure": "a guess, made by putting other elements into another crystal's structure, and relaxing or resizing it with learned potentials"}, "values": {"electron_frohlich_coupling": 5.39, "electron_polaron_binding_meV": 365, "electron_polaron_mass_m_e": null, "hole_frohlich_coupling": 6.42, "hole_polaron_binding_meV": null, "hole_polaron_mass_m_e": null, "mean_longitudinal_polar_phonon_meV": 63}, "ground_state": {"method": "r²SCAN", "program": "dft", "energy_above_hull_meV_per_atom": 0, "magnetic_order": "none"}, "notes_on_the_results": {"notes": ["ε∞ is 3.61 and ε₀ is 9.38, and 1/ε∞ − 1/ε₀, as a mean over directions, is 0.170. The longitudinal polar modes that screen most lie between 23 and 124 meV. One mean stands for them only roughly.", "Electrons, at a point near k = (0.92, 0.37, 0): the conductivity mass is 4.1, and α uses ⟨√m⟩² = 4.2. Summed over the polar modes, α is 5.39, and with a mean phonon of 62 meV the length √(ħ/2mω) is 3.8 Å. The polaron is bound by 365 meV, and its mass is 26. With the band's anisotropy, the coupling adds to the polaron's mass, to first order, as α = 6.38 would in a round band. By direction and band, the masses run from about 2.1 to 18 or more, so one mass stands for them only roughly. The polaron's mass counts as no value, since at so strong a coupling it rises steeply with any error in α, and the carrier may trap itself.", "Holes, at the zone-boundary point k = (1, 0, 0): the conductivity mass is 4.3, and α uses ⟨√m⟩² = 5.8. Summed over the polar modes, α is 6.42, and with a mean phonon of 62 meV the length √(ħ/2mω) is 3.3 Å. The polaron is bound by 449 meV, and its mass is 89. With the band's anisotropy, the coupling adds to the polaron's mass, to first order, as α = 9.65 would in a round band. By direction and band, the masses run from about 1.4 to 42 or more, so one mass stands for them only roughly. The polaron's binding and mass count as no value, since so strongly coupled a carrier may well trap itself and hop, which a large polaron's model doesn't describe. Many carriers would lie further from the edge than the band was followed, so the conductivity mass and the polaron's mass are rough.", "Each band within 0.12 eV of an edge is calculated out to 0.4 Å⁻¹ from it, and interpolated smoothly between the calculated directions. The conductivity mass is from the carriers' mean squared speed in those bands, by Boltzmann's weights. Their kT is set to two fifths of the phonons' energy, so that a parabolic band's current would be carried at that energy.", "For the coupling and the range of masses, a band is taken as a parabola in each direction, which understates α and the polaron's mass where it flattens further out. Where it doesn't reach the phonons' energy, the parabola is fitted where it comes nearest to that, and is rough. In the coupling, a split-off band counts by its Boltzmann factor at 300 K, or is left out if it's over 0.04 eV away and flat in some direction. A polaron's mass is the conductivity mass times the factor that Feynman's whole solution gives for the ellipsoid that best fits its band."]}, "run_times": {"this_property": ["r²SCAN DFPT Γ-point phonons, permittivity and Born charges with their ground state (24 atoms, 36 k-points, further k-points of its own for the field's response): 83 s on 16 vCPUs (Intel Xeon).", "r²SCAN single point with band energies, 2 runs (24 atoms, 36 k-points): 9 s (bands at 105 k-points) and 37 s (bands at 393 k-points) on 16 vCPUs.", "r²SCAN single point with band energies (24 atoms, 36 k-points, bands at 1 k-point): 14 s on 4 vCPUs (Intel Xeon).", "Together these used 35 vCPU-minutes."]}}